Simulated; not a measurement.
{"formula": "Cs2SbF8", "space_group": "C2/m", "property": "magnetocrystalline anisotropy and orbital moments", "method": {"name": "r²SCAN with spin–orbit coupling, by second variation with a local stand-in for r²SCAN's exchange–correlation kernel in the spins' response", "program": "our DFT code", "known_error": "Our tests hardly cover such a crystal, and so don't give its error."}, "notes": ["These values belong to the calculated collinear order, which may well not be the real one, and another order would have others.", "Orbital moments are means over a site's atoms, within atomic spheres, in second variation, and positive where parallel to the atom's spin.", "The finest k-mesh has 288 points, with 145 empty bands and a smearing of 0.05 eV.", "The anisotropy is for 0 K, and includes the dipolar energy. We haven't tested the orbital moments against measurements.", "An element's sites are numbered as they come in the structure.", "The remaining notes are on the crystal's structure and ground state.", "Where the moments lie on non-metals, the gap in r²SCAN can be far narrower than a hybrid functional's.", "r²SCAN can choose the wrong magnetic order, or give one to a crystal that really has none."], "caution": "Some of these results are doubtful; see the notes after them.", "values": {"anisotropy_constant_MJ_per_m3": 0.003, "anisotropy_energy_meV_per_magnetic_atom": 0.0024, "easy_axis": "[0.33 0 1]", "hard_axis": "[−0.79 0 1]", "direction_is_clear_of_the_known_error": false, "orbital_moments_μB": {"spins along [0.33 0 1]": {"F2": 0.0}, "spins along b": {"F2": 0.004}}}, "structure": {"cell": {"a": 12.266, "b": 8.682, "c": 5.252, "beta": 112.59}, "sites": [["Cs", "4i", 0.3258, 0, 0.7088], ["Sb", "2a", 0, 0, 0], ["F", "4i", 0.0921, 0, 0.7833], ["F", "4i", 0.4388, 0, 0.3109], ["F", "8j", 0.1012, 0.1538, 0.2277]], "relaxed_in": "r²SCAN", "starting_structure": "a calculated one from the Alexandria database"}, "ground_state": {"method": "r²SCAN", "program": "our DFT code", "energy_above_hull_meV_per_atom": 44, "magnetic_order": "ferromagnetic", "kind_of_order_is_decided_in_this_method": false}, "repeats": [{"of": "magnetocrystalline anisotropy", "report": ["The anisotropy was checked by self-consistent runs with spin–orbit coupling in VASP, in r²SCAN, on a coarser k-mesh. They differ from our DFT code's second variation there by +0.106 meV per magnetic atom, which was added to its result on the fine mesh.", "The easiest direction comes out as b. Spins along [0.48 0 1] cost 0.104 meV per magnetic atom more, and along [−0.32 0 1], the hardest, 0.124. The barrier between the first two is K = 0.129 MJ/m³. In our tests on insulators these functionals have missed by as much as this K, so which direction is easiest is in some doubt."], "run_times": {"this_calculation": ["Our DFT code, r²SCAN single point with force-theorem magnetic anisotropy (11 atoms, 30 k-points, spin-polarised): 66 s on 4 vCPUs (Intel Xeon)."]}}], "notes_on_the_results": {"notes": ["These values may be far off, even in sign, since it is an insulator in which F's moment isn't that of a d shell.", "Spin–orbit coupling is added to the collinear state by second variation. In r²SCAN the spin moments within atomic spheres are F2 0.48 μB. Without spin–orbit coupling, and on a rough k-mesh, the gap is about 2.4 eV.", "The easiest direction comes out as [0.33 0 1]. Spins along b cost 0.0024 meV per magnetic atom more, and along [−0.79 0 1], the hardest, 0.0077. The barrier between the first two is K = 0.0030 MJ/m³, to within about 0.0001 from the k-points and their smearing. K is less than semilocal functionals usually miss by in an insulator, so which direction is easier isn't settled.", "In meV per magnetic atom, the energy along b less that along [0.33 0 1] is made of −0.0008 from spin–orbit coupling in second variation and +0.0032 from the dipolar fields of every atom's moment, an anion's too (without a sample's shape). Half the change in each element's spin–orbit energy is Cs −0.0059, Sb +0.0000, F +0.0052. That splits what two elements cause together equally between them, and would add up to the first part if second order were exact.", "The elements' parts nearly cancel, so second variation may be far off a self-consistent result.", "The remaining notes are on the crystal's structure and ground state.", "The magnetic order is undecided, since the lowest states are too close to rank with confidence."]}, "run_times": {"this_property": ["Our DFT code, r²SCAN single point with force-theorem magnetic anisotropy (11 atoms, 36 k-points, spin-polarised): 91 s on 4 vCPUs (Intel Xeon).", "Our DFT code, r²SCAN single point with force-theorem magnetic anisotropy (11 atoms, 36 k-points, 288-point k-mesh for the non-self-consistent bands, spin-polarised): 63 s on 16 vCPUs (Intel Xeon)."]}}